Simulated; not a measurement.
{"formula": "Co2VTe6", "space_group": "C2/m", "property": "electric field gradients and quadrupole couplings", "method": {"name": "r²SCAN+rVV10", "program": "dft", "known_error": "In our tests on 74 crystals, none a known magnet or with a U, 83 quadrupole couplings lay typically 10% from the measured ones, but small ones can be far off, and in four salts with nearly degenerate d orbitals Fe's Mössbauer splittings were mostly 1.6 to 3 times too large."}, "notes": ["The gradients are for atoms at rest. Vzz is the tensor's principal value of largest size. A coupling is the size of eQVzz/h, for the isotope's tabulated quadrupole moment Q (Stone, IAEA, INDC(NDS)-0833, 2021). A site's number counts its element's sites in the structure's order.", "Spin–orbit coupling is left out, which can move the gradients at and beside Te. In our tests it moved some heavy elements' by next to nothing, and Bi's in Bi₂Se₃ by over half.", "The gradients are those of the magnetic state, whose order, uneven filling of the orbitals or slight distortion can give a site a gradient or an asymmetry that the structure's symmetry forbids. Where it makes a site's atoms differ, the largest is given. An NQR line leaves out the hyperfine field of that order, which would split it.", "The remaining notes are on the crystal's structure and ground state.", "r²SCAN+rVV10 can give a metal moments that are too large, or that the real one lacks, and can choose the wrong order."], "caution": "Some of these results are doubtful; see the notes after them.", "values": {"sites": {"Co": {"Vzz_1e21_V_per_m2": 1.55, "asymmetry": 0.39, "isotope": "59Co", "quadrupole_coupling_size_MHz": 15.7, "highest_NQR_line_MHz": 3.32}, "V": {"Vzz_1e21_V_per_m2": -2.97, "asymmetry": 0.86, "Vzz_axis": "at 71° to its shortest bond (to Te)", "isotope": "51V", "quadrupole_coupling_size_MHz": 3.74, "highest_NQR_line_MHz": 0.738}, "Te1": {"Vzz_1e21_V_per_m2": -21.2, "asymmetry": 0.38}, "Te2": {"Vzz_1e21_V_per_m2": -14.3, "asymmetry": 0.24}, "Te3": {"Vzz_1e21_V_per_m2": -21.2, "asymmetry": 0.61}}}, "structure": {"cell": {"a": 13.098, "b": 3.672, "c": 10.397, "beta": 118.87}, "sites": [["Co", "4i", 0.3435, 0, 0.6812], ["V", "2a", 0, 0, 0], ["Te", "4i", 0.0048, 0, 0.2606], ["Te", "4i", 0.3099, 0, 0.4179], ["Te", "4i", 0.3286, 0, 0.9156]], "relaxed_in": "r²SCAN+rVV10", "starting_structure": "a calculated one from the Alexandria database"}, "ground_state": {"method": "r²SCAN+rVV10", "program": "dft", "energy_above_hull_meV_per_atom": 82, "magnetic_order": "antiferromagnetic"}, "notes_on_the_results": {"notes": ["By Löwdin's projections, V's d orbitals hold 3.91 electrons, and dxy + dx²−y² − (dxz + dyz)/2 − dz² is −0.16, with z along the axis of Vzz. These counts move charge from anions to cations, so they compare only between sites with like neighbours, and to about 0.03 electron. A positive imbalance makes Vzz more positive, but uneven p orbitals, which aren't counted, often outweigh it.", "At Co, Te1, Te2 and Te3, a coarser mesh of k-points may change the gradient by up to a quarter, or by 0.04 × 10²¹ V/m² where it is small.", "Where the asymmetry is near 1, Vzz's sign and axis say little.", "The remaining notes are on the crystal's structure and ground state.", "In its magnetic order, a distortion strains the crystal by up to 1.2% and shifts atoms by up to 0.05 Å, which is averaged out in the structure that is given."]}, "run_times": {"this_property": ["r²SCAN+rVV10 single point with electric field gradients, 2 runs (18 atoms, spin-polarised): 2.2 min (240 k-points) and 4.1 min (462 k-points) on 16 vCPUs (AMD EPYC).", "r²SCAN+rVV10 single point (18 atoms, 216 k-points, spin-polarised): 1.8 min on 16 vCPUs (AMD EPYC).", "Together these used 2.2 vCPU-hours."]}}